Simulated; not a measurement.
{"formula": "CsV2AsO8", "space_group": "P-3", "property": "Bader charges", "method": {"name": "r²SCAN, with Bader's analysis of the density", "program": "our DFT code", "known_error": "In our tests on over 100 crystals, our DFT code's and VASP's mean charges of an element differed by 0.01 e in the median, and by about 0.3 e at most, in perchlorates, where our DFT code's match a calculation with all the electrons."}, "notes": ["Sites are numbered by element in the order of the structure's list, and are given only where an element's atoms differ by 0.05 e or more.", "A Bader charge is not an oxidation state: in a salt it's usually smaller, and in an alloy it also counts how the atoms share the space.", "Our own script averages the atoms' charges, and gives any maximum of the density on a bond between two like atoms of a non-metal or metalloid to those atoms.", "The remaining notes are on the crystal's structure and ground state.", "In a chromate or an alkali metal's vanadate, the gap in r²SCAN can be too wide, as four were by 15 to 23% in our tests."], "values": {"mean_charges_e": {"Cs": 0.92, "V": 2.28, "As": 3.0, "O": -1.06}, "charges_of_unlike_sites_e": {"O1": -0.9, "O2": -1.11}, "mean_basin_volumes_Å3": {"Cs": 35.3, "V": 7.8, "As": 5.6, "O": 16.1}}, "structure": {"cell": {"a": 5.145, "c": 8.441}, "sites": [["Cs", "1a", 0, 0, 0], ["V", "2d", "1/3", "2/3", 0.3146], ["As", "1b", 0, 0, 0.5], ["O", "2d", "1/3", "2/3", 0.1232], ["O", "6g", 0.0541, 0.3088, 0.3733]], "relaxed_in": "r²SCAN", "starting_structure": "a calculated one, made by putting other elements into a structure from the Materials Project or the Crystallography Open Database and relaxing it with the learned potential PET-OMat"}, "ground_state": {"method": "r²SCAN", "program": "our DFT code", "energy_above_hull_meV_per_atom": 14, "magnetic_order": "none"}, "notes_on_the_results": {"notes": ["The basins leave out 4% of the cell, where the density is under 0.001 electrons per bohr³."]}, "run_times": {"this_property": ["Our DFT code, r²SCAN single point with Bader charges (12 atoms, 245 k-points): 24 s on 4 vCPUs (Intel Xeon)."]}}